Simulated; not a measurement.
{"subject": "A step of wet etching: the Mo–O bond of MoO₂(OH)–OMoO₂OH, attacked in water by H₃PO₄, with 2 further water molecules", "context": "The cluster is a free molecule that stands for one site of MoO₃, as on the metal in an oxidising bath, with no lattice to hold it. A metal starts with at most four neighbours here, fewer than it has in many solids, and so may react far more easily than its film. Its levels include its uptake of water, which is taken to be fast, so they aren't like for like with a nonmetal's. It can take up only the case's own few waters, which it shares with any second metal, so it may still have too few. The etchant is met in hot phosphoric acid. Clusters and etchants are crossed systematically, so this needn't be a workable etch, and one step's rate isn't a film's etch rate.", "cluster_smiles": "[O]=[Mo](=[O])([OH])[O:2][Mo:1](=[O])(=[O])[OH]", "etchant_smiles": "[OH:3]P(O)(O)=O", "numbered_atoms": "1 is the centre, 2 leaves it, and 3 or an atom like it attacks. Protons on N, O, S and halogens are free to move, so the names are of the starting forms.", "total_charge": 0, "method": {"search": "A learned potential (OrbMol-v2), with a correction for the solvent that we fitted to DFT, searched at random for the complexes, intermediates and saddles, with protons passing directly or by way of the other molecules. It kept only paths on which the named etchant breaks the named bond, though a water may bind the centre too, and which leave the cluster's other bonds whole. So an attack by another of the molecules, on another bond or on a capping group may be faster. It also left out structures with a further bridge to a metal, which can be much lower. Most of that search ran on a quicker network that we taught to copy the potential, which then refined the lowest. A second search tried more of the waters on each metal, and other ways of sharing them and their protons, at the minima and saddles of the likelier paths, and a third did so again at those that then seemed to decide the barrier. DFT converged those that seemed clearly lower, and ωB97M-V chose among them. B3LYP-D4 binds each of a metal's ligands about 10 kJ/mol more weakly than ωB97M-V. That, and its liking for H₃O⁺, were then allowed for in choosing those forms, the paths and the side wells. All structures are closed shells, so no path by way of radicals, or of the solid's own electrons and holes, was searched.", "structures_and_vibrations": "B3LYP-D4 in PySCF, in a C-PCM continuum of water with SMD's radii (but at least 2 Å for metals), then converged the lowest candidates, followed each saddle downhill to both its ends by relaxations in short steps, and gave the vibrations, by differences of its forces. Its basis is def2-SVP on H to F, and def2-TZVP on heavier atoms without the main groups' f functions, with diffuse functions on N, chalcogens and halogens. Every structure, vibration and energy here is from DFT or beyond. ", "energies": "Final energies are single points by PySCF, in the def2-TZVPD basis with density fitting, in SMD's continuum of water at 25 °C, with SMD18's radii for Br and I and at least 2 Å for each metal. Elements past Kr have def2's scalar-relativistic core potentials, and there is no other relativity, no spin–orbit coupling and no counterpoise correction. The second continuum is C-PCM, with 1.2 times the van der Waals radii (1.32 Å for H, and at least 2.4 Å for metals) and no surface tensions. The values in a vacuum are on the same structures. There most ions with two or more negative charges don't bind their last electrons, which only the basis holds in. CCSD(T) is a composite estimate of its basis limit in a vacuum, with ωB97M-V's solvation energy added: Hartree–Fock in quadruple zeta, MP2's correlation extrapolated from triple and quadruple zeta (both by PySCF), and Psi4's DLPNO-CCSD(T) less its local MP2 in triple zeta, with its normal cut-offs, but for a tight one on pairs and looser ones on triples. The bases are jun-cc-pV(n+d)Z for H, B to F and Al to Cl, cc-pwCVnZ for the d block, and aug-cc-pwCVnZ less its highest diffuse shell for the heavier p block, with core potentials from Cu on. The d block's outer cores and the heavier p block's d shells are correlated, and other cores are frozen. On 14 small reactions of ours, the local approximation was 0.014 eV (0.6% of their mean size) from canonical CCSD(T) on average, and at most 0.04 eV (3%), and bound every complex a little too weakly.", "charges_and_bond_orders": "Charges, Wiberg's bond orders (both in intrinsic atomic orbitals) and frontier levels are ωB97M-V's in SMD. Atoms are numbered by their lines in that point's own structure, and angles are in degrees.", "free_energies": "A free energy adds to each method's energy the zero-point and thermal terms of a rigid rotor and harmonic oscillator, with Grimme's free-rotor entropy for soft modes, at 1 mol/L. Each state is the lowest arrangement that was found for it, with no symmetry number or entropy of conformers, so values are for one bond. Changes of conformer and of hydrogen bonds, the moves of protons away from an intermediate's centre or within the reactants' and products' complexes, and a metal's uptake of water are all taken to be fast.", "barriers_and_rates": "The barrier is the largest rise in free energy along the path, from the separate reactants, their complex, or any intermediate that is reached before that rise's top. B3LYP-D4, with estimated thermal terms, judges which minima off the path are so reached. But where such a minimum seemed deep enough to raise the barrier, and its way in lay within about 30 kJ/mol of that top, ωB97M-V at 25 °C settles it for all methods. Every method's barrier is along the path that is lowest by ωB97M-V, which needn't be its own lowest. Rates are Eyring's, with no tunnelling or recrossing. The continuum is that of pure water at 25 °C at every temperature, which is a rough stand-in for a hot or concentrated bath, and its own entropy is counted in the energy. Bringing molecules together costs a gas's entropy here, so a barrier from the separate reactants probably grows too fast with temperature, by roughly 15 kJ/mol in 100 K, and these rates give no reliable activation energy."}, "known_errors": "These calculations missed their check against measurements, in every method. On 31 measured rates of molecules in water, ωB97M-V's barriers are 13 kJ/mol (17%) off on average, which is over a hundredfold in rate. It orders 49 of 53 clearly different pairs of molecules' rates rightly, but its differences are about as far off as the measured ones are large. Against 19 etch rates of Si, Ge and their compounds, each taken as one site's barrier, it's 27 kJ/mol (30%) off, and orders only 16 of 21 clear pairs rightly, so it doesn't predict selectivities. Its 22 activation energies are 30 kJ/mol (51%) too low on average. No molecule tested an oxidation, fluoride's attack on Si, or any bond of Si or Ge but Si–O, and nothing tested HfO₂, ZrO₂, a low-k film or any III–V compound but AlN. For metals, ωB97M-V's barriers are 15 kJ/mol (29%) too low on average for eight exchanges on dissolved Al and Ga. Against nine etch rates of metals' oxides they are 44 (54%) too low, and order only 8 of 14 clear pairs rightly. In our own tests, three new searches in place of the one, with an earlier and less thorough way of following them up, moved 102 barriers by 4 kJ/mol (6%) on average, 13 of them by over 10, and by at most 26. Converging and vibrating the structures again in a triple-zeta basis on every atom moved 21 smaller cases' barriers by 1.2 kJ/mol (1.4%) on average, and by at most 4. The forces leave out the grid's response. Adding it, on a finer grid, moved 34 structures' free energies by 0.3 kJ/mol on average (0.4% of a typical barrier), and by at most 3.", "separate_reactants": {"about": "The zero of every level is the cluster alone at 1 mol/L, and the etchant together with its waters at 1 mol/L, each in the continuum. Its metal has taken up no more water there, so the other levels include any that it then binds. The etchant's waters are arranged as in a further search, for forms with fewer hydrogen bonds, whose softer vibrations lower the free energy. ", "cluster": {"centre": "Mo6", "centre's_charge": 1.97, "centre's_neighbours": [{"atoms": "Mo6–O5", "group": "O(Mo), which leaves", "length_ang": 1.88, "bond_order": 0.76, "charge": -0.8, "hydrogen_bonds_accepted": 0}, {"atoms": "Mo6–O7", "group": "O", "length_ang": 1.697, "bond_order": 1.72, "charge": -0.62, "hydrogen_bonds_accepted": 0, "angle_from_the_leaving_atom": 110}, {"atoms": "Mo6–O8", "group": "O", "length_ang": 1.695, "bond_order": 1.73, "charge": -0.61, "hydrogen_bonds_accepted": 0, "angle_from_the_leaving_atom": 108}, {"atoms": "Mo6–O9", "group": "OH", "length_ang": 1.867, "bond_order": 0.87, "charge": -0.77, "hydrogen_bonds_accepted": 0, "angle_from_the_leaving_atom": 111}], "highest_filled_eV": -11.493, "lowest_empty_eV": -0.696, "imaginary_modes_counted_as_real_per_cm": ["28i"]}, "etchant_with_its_waters": {"molecules": "H₃PO₄ + 2 H₂O", "highest_filled_eV": -11.094}}, "mechanism": "binding first: the metal takes a new group, beside its waters or in place of one, and the bond breaks afterwards", "lowest_path_found": [{"point": "the reactants' complex", "molecules": "Mo₂H₆O₉ + H₃PO₄", "free_energy_at_25_C_kJ_per_mol": {"ωB97M-V": 6.5, "PBE0-D3(BJ)": 6.8, "r²SCAN-D4": -3.6, "LC-ωPBE-D3(BJ)": 5.3, "ωB97M-V in C-PCM": -4.0}, "energy_without_thermal_terms_by_ωB97M-V_kJ_per_mol": -85.6, "centre": "Mo6", "centre's_charge": 1.88, "centre's_neighbours": [{"atoms": "Mo6–O5", "group": "O(Mo), which leaves", "length_ang": 1.867, "bond_order": 0.84, "charge": -0.79, "hydrogen_bonds_accepted": 0}, {"atoms": "Mo6–O7", "group": "O", "length_ang": 1.697, "bond_order": 1.79, "charge": -0.56, "hydrogen_bonds_accepted": 0, "angle_from_the_leaving_atom": 104}, {"atoms": "Mo6–O8", "group": "O", "length_ang": 1.696, "bond_order": 1.79, "charge": -0.56, "hydrogen_bonds_accepted": 0, "angle_from_the_leaving_atom": 103}, {"atoms": "Mo6–O9", "group": "OH₂", "length_ang": 2.174, "bond_order": 0.32, "charge": -0.68, "hydrogen_bonds_accepted": 0, "angle_from_the_leaving_atom": 157}, {"atoms": "Mo6–O15", "group": "OH₂", "length_ang": 2.296, "bond_order": 0.22, "charge": -0.74, "hydrogen_bonds_accepted": 0, "angle_from_the_leaving_atom": 86}, {"atoms": "Mo6–O16", "group": "OH₂", "length_ang": 2.288, "bond_order": 0.22, "charge": -0.74, "hydrogen_bonds_accepted": 0, "angle_from_the_leaving_atom": 87}]}, {"point": "saddle 1", "what": "Between the two ends of its descents, Mo6–O14 forms and H20 moves from O14 to O1.", "unstable_mode_per_cm": "646i", "that_mode_mostly_changes": ["O1–H20", "O14–H20"], "free_energy_at_25_C_kJ_per_mol": {"ωB97M-V": 27.5, "PBE0-D3(BJ)": 33.9, "r²SCAN-D4": 17.6, "LC-ωPBE-D3(BJ)": 24.9, "ωB97M-V in C-PCM": 11.7}, "energy_without_thermal_terms_by_ωB97M-V_kJ_per_mol": -53.7, "centre": "Mo6", "centre's_charge": 1.88, "centre's_neighbours": [{"atoms": "Mo6–O5", "group": "O(Mo), which leaves", "length_ang": 1.954, "bond_order": 0.61, "charge": -0.76, "hydrogen_bonds_accepted": 0}, {"atoms": "Mo6–O7", "group": "O", "length_ang": 1.698, "bond_order": 1.77, "charge": -0.57, "hydrogen_bonds_accepted": 0, "angle_from_the_leaving_atom": 99}, {"atoms": "Mo6–O8", "group": "O", "length_ang": 1.694, "bond_order": 1.79, "charge": -0.56, "hydrogen_bonds_accepted": 0, "angle_from_the_leaving_atom": 99}, {"atoms": "Mo6–O9", "group": "OH", "length_ang": 1.95, "bond_order": 0.68, "charge": -0.8, "hydrogen_bonds_accepted": 1, "angle_from_the_leaving_atom": 150}, {"atoms": "Mo6–O14", "group": "OH(P)", "length_ang": 2.523, "bond_order": 0.13, "charge": -0.93, "hydrogen_bonds_accepted": 0, "angle_from_the_leaving_atom": 77}, {"atoms": "Mo6–O15", "group": "OH₂", "length_ang": 2.326, "bond_order": 0.21, "charge": -0.74, "hydrogen_bonds_accepted": 0, "angle_from_the_leaving_atom": 80}], "other_changing_bonds": [{"atoms": "O1–H20", "length_ang": 1.231, "bond_order": 0.38}, {"atoms": "O14–H20", "length_ang": 1.177, "bond_order": 0.44}]}, {"point": "intermediate 1", "what": "an intermediate with the bond whole, and a new group other than water on the metal", "molecules": "Mo₂H₇PO₁₂ + H₂O", "free_energy_at_25_C_kJ_per_mol": {"ωB97M-V": -14.0, "PBE0-D3(BJ)": -9.2, "r²SCAN-D4": -20.7, "LC-ωPBE-D3(BJ)": -16.9, "ωB97M-V in C-PCM": -37.0}, "energy_without_thermal_terms_by_ωB97M-V_kJ_per_mol": -99.5, "centre": "Mo6", "centre's_charge": 1.88, "centre's_neighbours": [{"atoms": "Mo6–O5", "group": "O(Mo), which leaves", "length_ang": 1.974, "bond_order": 0.59, "charge": -0.79, "hydrogen_bonds_accepted": 0}, {"atoms": "Mo6–O7", "group": "O", "length_ang": 1.697, "bond_order": 1.79, "charge": -0.57, "hydrogen_bonds_accepted": 0, "angle_from_the_leaving_atom": 99}, {"atoms": "Mo6–O8", "group": "O", "length_ang": 1.697, "bond_order": 1.77, "charge": -0.57, "hydrogen_bonds_accepted": 0, "angle_from_the_leaving_atom": 100}, {"atoms": "Mo6–O9", "group": "OH", "length_ang": 1.967, "bond_order": 0.64, "charge": -0.8, "hydrogen_bonds_accepted": 1, "angle_from_the_leaving_atom": 149}, {"atoms": "Mo6–O14", "group": "O(P)", "length_ang": 2.263, "bond_order": 0.22, "charge": -1.02, "hydrogen_bonds_accepted": 0, "angle_from_the_leaving_atom": 75}, {"atoms": "Mo6–O16", "group": "OH₂", "length_ang": 2.408, "bond_order": 0.16, "charge": -0.74, "hydrogen_bonds_accepted": 0, "angle_from_the_leaving_atom": 77}]}, {"point": "saddle 2", "what": "Between the two ends of its descents, H23 moves from O15 to O5.", "unstable_mode_per_cm": "254i", "that_mode_mostly_changes": ["O15–H23", "O5–H23"], "free_energy_at_25_C_kJ_per_mol": {"ωB97M-V": 14.0, "PBE0-D3(BJ)": 17.6, "r²SCAN-D4": 4.0, "LC-ωPBE-D3(BJ)": 8.3, "ωB97M-V in C-PCM": -2.0}, "energy_without_thermal_terms_by_ωB97M-V_kJ_per_mol": -65.1, "centre": "Mo6", "centre's_charge": 1.88, "centre's_neighbours": [{"atoms": "Mo6–O5", "group": "OH(Mo), which leaves", "length_ang": 2.276, "bond_order": 0.22, "charge": -0.81, "hydrogen_bonds_accepted": 0}, {"atoms": "Mo6–O7", "group": "O", "length_ang": 1.7, "bond_order": 1.77, "charge": -0.57, "hydrogen_bonds_accepted": 0, "angle_from_the_leaving_atom": 162}, {"atoms": "Mo6–O8", "group": "OH", "length_ang": 1.911, "bond_order": 0.79, "charge": -0.8, "hydrogen_bonds_accepted": 0, "angle_from_the_leaving_atom": 80}, {"atoms": "Mo6–O9", "group": "O", "length_ang": 1.698, "bond_order": 1.75, "charge": -0.59, "hydrogen_bonds_accepted": 0, "angle_from_the_leaving_atom": 92}, {"atoms": "Mo6–O14", "group": "O(P)", "length_ang": 2.004, "bond_order": 0.49, "charge": -0.95, "hydrogen_bonds_accepted": 0, "angle_from_the_leaving_atom": 80}, {"atoms": "Mo6–O16", "group": "OH₂", "length_ang": 2.394, "bond_order": 0.15, "charge": -0.72, "hydrogen_bonds_accepted": 0, "angle_from_the_leaving_atom": 70}], "other_changing_bonds": [{"atoms": "O5–H23", "length_ang": 1.126, "bond_order": 0.5}, {"atoms": "O15–H23", "length_ang": 1.304, "bond_order": 0.33}]}, {"point": "intermediate 2", "what": "an intermediate with the bond whole, and a new group other than water on the metal", "molecules": "Mo₂H₇PO₁₂ + H₂O", "free_energy_at_25_C_kJ_per_mol": {"ωB97M-V": 8.4, "PBE0-D3(BJ)": 14.7, "r²SCAN-D4": 4.7, "LC-ωPBE-D3(BJ)": 5.4, "ωB97M-V in C-PCM": -8.9}, "energy_without_thermal_terms_by_ωB97M-V_kJ_per_mol": -75.1, "centre": "Mo6", "centre's_charge": 1.9, "centre's_neighbours": [{"atoms": "Mo6–O5", "group": "OH(Mo), which leaves", "length_ang": 2.107, "bond_order": 0.37, "charge": -0.8, "hydrogen_bonds_accepted": 0}, {"atoms": "Mo6–O7", "group": "O", "length_ang": 1.691, "bond_order": 1.81, "charge": -0.54, "hydrogen_bonds_accepted": 0, "angle_from_the_leaving_atom": 98}, {"atoms": "Mo6–O8", "group": "O", "length_ang": 1.692, "bond_order": 1.82, "charge": -0.54, "hydrogen_bonds_accepted": 0, "angle_from_the_leaving_atom": 92}, {"atoms": "Mo6–O9", "group": "OH", "length_ang": 1.928, "bond_order": 0.73, "charge": -0.77, "hydrogen_bonds_accepted": 1, "angle_from_the_leaving_atom": 152}, {"atoms": "Mo6–O14", "group": "O(P)", "length_ang": 2.19, "bond_order": 0.27, "charge": -1.01, "hydrogen_bonds_accepted": 0, "angle_from_the_leaving_atom": 73}, {"atoms": "Mo6–O16", "group": "OH₂", "length_ang": 2.399, "bond_order": 0.17, "charge": -0.74, "hydrogen_bonds_accepted": 0, "angle_from_the_leaving_atom": 77}]}, {"point": "saddle 3", "what": "Between the two ends of its descents, Mo6–O5 breaks.", "unstable_mode_per_cm": "98i", "that_mode_mostly_changes": ["O5–Mo6"], "free_energy_at_25_C_kJ_per_mol": {"ωB97M-V": 20.6, "PBE0-D3(BJ)": 9.5, "r²SCAN-D4": 9.6, "LC-ωPBE-D3(BJ)": 14.3, "ωB97M-V in C-PCM": 19.2}, "energy_without_thermal_terms_by_ωB97M-V_kJ_per_mol": -47.2, "centre": "Mo6", "centre's_charge": 1.97, "centre's_neighbours": [{"atoms": "Mo6–O5", "group": "OH(Mo), which leaves", "length_ang": 3.29, "bond_order": 0, "charge": -0.79, "hydrogen_bonds_accepted": 0}, {"atoms": "Mo6–O7", "group": "O", "length_ang": 1.69, "bond_order": 1.76, "charge": -0.59, "hydrogen_bonds_accepted": 0, "angle_from_the_leaving_atom": 76}, {"atoms": "Mo6–O8", "group": "O", "length_ang": 1.698, "bond_order": 1.72, "charge": -0.59, "hydrogen_bonds_accepted": 1, "angle_from_the_leaving_atom": 171}, {"atoms": "Mo6–O9", "group": "OH", "length_ang": 1.863, "bond_order": 0.9, "charge": -0.75, "hydrogen_bonds_accepted": 0, "angle_from_the_leaving_atom": 64}, {"atoms": "Mo6–O14", "group": "O(P)", "length_ang": 1.891, "bond_order": 0.69, "charge": -0.89, "hydrogen_bonds_accepted": 0, "angle_from_the_leaving_atom": 76}]}, {"point": "the products' complex", "molecules": "MoH₇PO₉ + MoH₂O₄", "free_energy_at_25_C_kJ_per_mol": {"ωB97M-V": 3.4, "PBE0-D3(BJ)": 8.9, "r²SCAN-D4": -2.5, "LC-ωPBE-D3(BJ)": 3.9, "ωB97M-V in C-PCM": -18.7}, "energy_without_thermal_terms_by_ωB97M-V_kJ_per_mol": -75.2, "centre": "Mo6", "centre's_charge": 1.91, "centre's_neighbours": [{"atoms": "Mo6–O5", "group": "OH(Mo), which leaves", "length_ang": 3.951, "bond_order": 0, "charge": -0.78, "hydrogen_bonds_accepted": 0}, {"atoms": "Mo6–O7", "group": "O", "length_ang": 1.702, "bond_order": 1.75, "charge": -0.58, "hydrogen_bonds_accepted": 1}, {"atoms": "Mo6–O8", "group": "O", "length_ang": 1.707, "bond_order": 1.69, "charge": -0.58, "hydrogen_bonds_accepted": 1}, {"atoms": "Mo6–O9", "group": "OH", "length_ang": 1.889, "bond_order": 0.85, "charge": -0.76, "hydrogen_bonds_accepted": 0}, {"atoms": "Mo6–O10", "group": "O(P)", "length_ang": 2.027, "bond_order": 0.46, "charge": -0.95, "hydrogen_bonds_accepted": 0}, {"atoms": "Mo6–O15", "group": "OH₂", "length_ang": 2.333, "bond_order": 0.2, "charge": -0.74, "hydrogen_bonds_accepted": 0}, {"atoms": "Mo6–O16", "group": "OH₂", "length_ang": 2.299, "bond_order": 0.21, "charge": -0.74, "hydrogen_bonds_accepted": 0}], "imaginary_modes_counted_as_real_per_cm": ["21i"]}], "barrier": {"at_25_C_kJ_per_mol": {"ωB97M-V": 34.6, "PBE0-D3(BJ)": 33.9, "r²SCAN-D4": 30.3, "LC-ωPBE-D3(BJ)": 31.3, "ωB97M-V in C-PCM": 56.2}, "range_over_the_methods_kJ_per_mol": 25.9, "that_range_as_percent_of_ωB97M-V's_barrier": 75, "by_ωB97M-V_it_runs": "from intermediate 1 to saddle 3", "its_parts_by_ωB97M-V_kJ_per_mol": {"energy_in_a_vacuum": 48.4, "the_continuum": 3.9, "zero_point_energy": -11.5, "thermal_enthalpy": 2.7, "minus_T_times_entropy": -8.9}, "the_same_rise_by_the_structures'_B3LYP-D4_kJ_per_mol": 16.6}, "rates": [{"celsius": 25, "barrier_by_ωB97M-V_kJ_per_mol": 34.6, "log10_of_the_rate_per_second_with_1_mol_per_L_of_etchant": {"ωB97M-V": 6.7, "PBE0-D3(BJ)": 6.8, "r²SCAN-D4": 7.5, "LC-ωPBE-D3(BJ)": 7.3, "ωB97M-V in C-PCM": 2.9}}, {"celsius": 80, "barrier_by_ωB97M-V_kJ_per_mol": 40.9, "log10_of_the_rate_per_second_with_1_mol_per_L_of_etchant": {"ωB97M-V": 6.8, "PBE0-D3(BJ)": 5.9, "r²SCAN-D4": 8.3, "LC-ωPBE-D3(BJ)": 7.2, "ωB97M-V in C-PCM": 4.7}}, {"celsius": 160, "barrier_by_ωB97M-V_kJ_per_mol": 60.1, "log10_of_the_rate_per_second_with_1_mol_per_L_of_etchant": {"ωB97M-V": 5.7, "PBE0-D3(BJ)": 4.9, "r²SCAN-D4": 6.9, "LC-ωPBE-D3(BJ)": 6.0, "ωB97M-V in C-PCM": 6.4}}], "another_path": {"mechanism": "binding first: the metal takes a new group, beside its waters or in place of one, and the bond breaks afterwards", "points": ["the reactants' complex", "saddle 1", "intermediate 1", {"point": "saddle 4", "what": "Between the two ends of its descents, Mo6–O5 breaks.", "unstable_mode_per_cm": "70i", "that_mode_mostly_changes": ["O5–Mo6"], "free_energy_at_25_C_kJ_per_mol": {"ωB97M-V": 40.0, "PBE0-D3(BJ)": 23.5, "r²SCAN-D4": 24.3, "LC-ωPBE-D3(BJ)": 33.2, "ωB97M-V in C-PCM": 32.4}, "energy_without_thermal_terms_by_ωB97M-V_kJ_per_mol": -39.3, "centre": "Mo6", "centre's_charge": 1.95, "centre's_neighbours": [{"atoms": "Mo6–O5", "group": "O(Mo), which leaves", "length_ang": 2.997, "bond_order": 0.04, "charge": -0.74, "hydrogen_bonds_accepted": 1}, {"atoms": "Mo6–O7", "group": "O", "length_ang": 1.691, "bond_order": 1.76, "charge": -0.59, "hydrogen_bonds_accepted": 0, "angle_from_the_leaving_atom": 76}, {"atoms": "Mo6–O8", "group": "O", "length_ang": 1.691, "bond_order": 1.78, "charge": -0.58, "hydrogen_bonds_accepted": 0, "angle_from_the_leaving_atom": 165}, {"atoms": "Mo6–O9", "group": "OH", "length_ang": 1.877, "bond_order": 0.85, "charge": -0.75, "hydrogen_bonds_accepted": 1, "angle_from_the_leaving_atom": 61}, {"atoms": "Mo6–O10", "group": "O(P)", "length_ang": 1.897, "bond_order": 0.67, "charge": -0.9, "hydrogen_bonds_accepted": 0, "angle_from_the_leaving_atom": 83}]}, "the products' complex"], "barrier_at_25_C_kJ_per_mol": {"ωB97M-V": 53.9, "PBE0-D3(BJ)": 33.9, "r²SCAN-D4": 45.0, "LC-ωPBE-D3(BJ)": 50.1, "ωB97M-V in C-PCM": 69.4}}, "net_reaction": {"about": "That bond's reaction with the neutral reagent, between separate molecules in the continuum with no explicit water, each at 1 mol/L but for water, which is pure. Against eight measured equilibria, ωB97M-V's net reactions are 28 kJ/mol (109%) too favourable for the four in which HF replaces a borate's OH, and 6 (47%) off on average for the rest.", "smiles": "O=P(O)(O)O + [O]=[Mo](=[O])([OH])[O][Mo](=[O])(=[O])[OH] >> O=P(O)(O)[O][Mo](=[O])(=[O])[OH] + [O]=[Mo](=[O])([OH])[OH]", "free_energy_at_25_C_kJ_per_mol": {"ωB97M-V": 11.1, "PBE0-D3(BJ)": 13.2, "r²SCAN-D4": 13.8, "LC-ωPBE-D3(BJ)": 11.1, "CCSD(T)": 18.6, "ωB97M-V in C-PCM": 16.7}, "energy_without_thermal_terms_by_ωB97M-V_kJ_per_mol": 11.8}, "other_saddles_or_held_points": {"about": "These are the structures' own B3LYP-D4 energies, with no thermal terms, above the reactants' complex. None is on the paths above.", "list": [{"between": ["intermediate 1", "an intermediate with the bond whole, and a new group other than water on the metal"], "is_a_saddle": true, "energy_kJ_per_mol": 11.4, "changing_bonds_ang": ["O–H 1.19", "O–H 1.22"]}, {"between": ["the reactants' complex", "an intermediate with the bond whole, and a new group other than water on the metal"], "is_a_saddle": true, "energy_kJ_per_mol": 32.0, "changing_bonds_ang": ["Mo–O 2.55", "O–H 1.19", "O–H 1.23"]}]}, "starts_in_the_search": 10696, "series": ["MO₂(OH)–OMO₂OH, in which what changes is the element M", "MoO₂(OH)–OMoO₂OH with each etchant"], "structures_ang": {"the separate cluster": ["O 0.013 0.832 -2.370", "Mo 0.244 -0.690 -1.662", "O 1.974 -1.318 -1.981", "O -0.847 -1.778 -2.377", "O -0.124 -0.597 0.179", "Mo -0.273 0.577 1.640", "O 0.750 1.913 1.423", "O 0.221 -0.248 3.037", "O -2.016 1.222 1.820", "H 2.702 -0.685 -2.125", "H -2.645 0.774 2.417"], "the reactants' complex": ["O 2.266 -2.968 -2.183", "Mo 1.246 -1.827 -1.398", "O 1.062 -0.409 -2.402", "O -0.332 -2.531 -1.138", "O 2.016 -1.326 0.267", "Mo 1.914 -0.114 1.684", "O 3.382 0.732 1.589", "O 2.075 -1.108 3.049", "O 1.065 1.482 2.892", "O -1.282 0.742 -2.557", "P -2.168 0.425 -1.303", "O -3.582 1.029 -1.631", "O -1.565 0.940 -0.035", "O -2.500 -1.101 -1.275", "O 1.073 1.378 0.154", "O -0.324 -0.582 1.765", "H -0.348 0.350 -2.523", "H 1.037 2.361 2.474", "H -1.685 -1.703 -1.207", "H -3.663 1.993 -1.514", "H 0.174 1.312 3.247", "H 1.451 1.216 -0.729", "H 0.089 1.336 0.019", "H -0.903 -0.100 1.117", "H -0.501 -1.528 1.637"], "saddle 1": ["O -0.872 0.968 1.617", "Mo -2.365 -0.017 0.676", "O -2.716 0.273 -0.966", "O -3.744 -0.658 1.441", "O -1.189 -1.425 0.612", "Mo 0.497 -2.214 0.020", "O 1.100 -2.721 1.524", "O -0.121 -3.610 -0.713", "O 2.219 -2.046 -0.881", "O 3.513 0.102 -0.145", "P 2.263 1.014 0.147", "O 2.636 2.236 0.887", "O 1.575 1.326 -1.273", "O 1.202 0.082 0.793", "O -0.004 -0.902 -1.834", "O -3.251 1.981 1.193", "H -2.882 2.742 0.711", "H 2.189 -2.065 -1.853", "H 3.211 -0.801 -0.469", "H 0.235 0.586 1.236", "H -4.215 2.022 1.062", "H 2.074 1.916 -1.864", "H -0.940 -0.645 -1.914", "H -0.913 1.915 1.828", "H 0.499 -0.057 -1.836"], "intermediate 1": ["O 0.719 -2.262 -1.572", "Mo 0.597 -0.655 -2.153", "O 0.935 -0.717 -3.812", "O -1.180 0.017 -1.982", "O 1.867 0.461 -1.424", "Mo 2.067 1.185 0.401", "O 3.076 2.503 0.050", "O 3.096 0.012 1.067", "O 1.243 1.871 2.050", "O -2.201 0.076 0.448", "P -0.967 -0.320 1.334", "O -1.218 -1.732 1.919", "O -0.925 0.630 2.563", "O 0.298 -0.222 0.514", "O -1.049 -3.568 0.175", "O 0.293 2.523 -0.527", "H -1.967 0.103 -0.527", "H -0.093 1.228 2.501", "H -1.881 -3.719 -0.302", "H -1.203 -2.504 1.224", "H 1.165 2.838 2.101", "H -0.435 -3.180 -0.488", "H -1.678 0.285 -2.775", "H -0.111 3.142 0.102", "H -0.448 2.006 -0.886"], "saddle 2": ["O -1.940 -0.519 -2.876", "Mo -1.741 -0.715 -1.206", "O -0.904 -2.198 -0.989", "O -3.499 -0.721 -0.548", "O -0.662 0.731 -0.715", "Mo -0.026 1.281 1.400", "O 0.153 1.247 3.090", "O -1.789 2.016 1.374", "O 0.931 2.572 0.851", "O 1.727 -2.211 -0.395", "P 2.293 -0.802 0.038", "O 2.707 0.068 -1.094", "O 3.598 -1.179 0.855", "O 1.280 -0.192 1.023", "O 0.955 1.617 -2.288", "O -1.340 -0.719 1.448", "H -3.698 -1.161 0.298", "H 1.141 2.554 -2.112", "H 0.760 -2.235 -0.626", "H 1.725 1.100 -1.906", "H 3.458 -1.761 1.623", "H -2.156 2.209 0.495", "H 0.026 1.199 -1.474", "H -2.132 -0.658 2.008", "H -0.866 -1.521 1.725"], "intermediate 2": ["O 0.112 -2.852 0.080", "Mo 1.255 -1.792 0.827", "O 2.181 -0.941 -0.389", "O 2.341 -2.759 1.726", "O 0.498 -0.544 2.205", "Mo -0.605 1.216 1.855", "O -2.140 0.610 2.224", "O -0.063 1.915 3.297", "O -1.079 2.752 0.788", "O -1.107 1.931 -1.699", "P -0.631 0.459 -1.507", "O 0.767 0.287 -2.183", "O -1.662 -0.393 -2.274", "O -0.523 0.108 -0.032", "O -1.094 -2.838 -2.352", "O 1.576 1.757 1.017", "H 1.630 2.612 0.559", "H -0.536 3.552 0.902", "H -1.145 2.426 -0.822", "H 0.836 -0.643 3.114", "H 1.949 1.107 0.394", "H -0.659 -2.950 -1.470", "H -1.457 -1.421 -2.347", "H 1.431 -0.187 -1.580", "H -1.876 -3.413 -2.335"], "saddle 3": ["O 2.688 -1.127 -1.203", "Mo 2.182 -2.182 0.217", "O 3.225 -3.523 0.247", "O 0.573 -2.726 0.013", "O 2.295 -1.248 1.848", "Mo -0.399 0.641 1.824", "O -0.969 -0.885 2.275", "O -1.675 1.744 2.012", "O 0.985 1.192 2.944", "O -0.318 2.434 -1.668", "P -0.170 0.896 -1.506", "O 0.935 0.366 -2.350", "O -1.580 0.297 -1.783", "O 0.149 0.588 0.015", "O -1.850 -2.166 -1.201", "O -2.088 3.561 -0.198", "H -2.072 3.037 0.628", "H 1.644 0.504 3.165", "H -1.048 2.892 -1.107", "H 3.100 -1.345 2.389", "H -2.986 3.451 -0.550", "H -1.698 -0.710 -1.578", "H -1.004 -2.426 -0.770", "H 2.005 -0.531 -1.678", "H -1.922 -2.731 -1.987"], "the products' complex": ["O 2.333 -0.925 -1.477", "Mo 1.354 -2.202 -2.070", "O 2.227 -3.088 -3.233", "O 0.913 -3.376 -0.713", "O -0.160 -1.512 -2.902", "Mo -0.960 1.437 -0.397", "O -2.447 1.298 0.419", "O -1.227 0.801 -1.959", "O -0.846 3.276 -0.814", "O -0.226 -0.271 0.411", "P -0.536 -1.160 1.619", "O -2.105 -1.340 1.746", "O -0.074 -0.253 2.847", "O 0.106 -2.497 1.602", "O -0.067 2.262 1.594", "O 1.305 1.519 -0.782", "H 0.621 -3.044 0.199", "H -0.885 3.933 -0.098", "H -0.568 -0.665 -2.582", "H -2.618 -0.522 1.583", "H -0.238 -0.611 3.737", "H 0.837 2.599 1.483", "H -0.006 1.571 2.285", "H 1.561 2.126 -1.494", "H 1.708 0.645 -1.005"], "saddle 4": ["O -1.735 -2.169 1.150", "Mo -2.005 -0.548 1.763", "O -3.486 -0.525 2.634", "O -0.541 0.015 2.880", "O -2.083 0.559 0.433", "Mo -0.785 0.883 -2.249", "O -2.248 0.107 -2.592", "O -0.174 1.473 -3.711", "O -1.014 2.385 -1.145", "O 0.481 -0.334 -1.533", "P 0.910 -1.776 -1.079", "O 1.581 -2.465 -2.328", "O -0.358 -2.651 -0.920", "O 1.794 -1.666 0.113", "O 1.710 0.389 1.647", "O 1.467 2.585 0.356", "H -0.512 -0.260 3.813", "H -1.581 2.123 -0.378", "H 0.856 0.267 2.180", "H 2.434 -2.086 -2.605", "H -0.928 -2.472 -0.077", "H 1.615 1.254 1.094", "H 1.769 -0.410 1.013", "H 0.646 2.606 -0.179", "H 2.187 2.718 -0.281"]}, "run_times": ["search by a learned potential (OrbMol-v2) plus a model of solvation (25 atoms): 904 s on 32 vCPUs (Intel Xeon).", "convergence of saddles, with the descents to their ends, by B3LYP-D4 in C-PCM water, in PySCF, 17 runs (25 atoms): 437 to 3,009 s each on 16 vCPUs (AMD EPYC, Intel Xeon).", "relaxation of the lowest candidates by B3LYP-D4 in C-PCM water, in PySCF, 11 runs (25 atoms): 167 to 1,045 s each on 16 vCPUs (AMD EPYC, Intel Xeon).", "search by a learned potential (OrbMol-v2) plus a model of solvation, 6 runs (11 to 25 atoms): 102 to 1,248 s each on 16 vCPUs (AMD EPYC, Intel Xeon).", "vibrations by B3LYP-D4 in C-PCM water, in PySCF, 12 runs (25 atoms): 754 to 1,188 s each on 32 vCPUs (AMD EPYC, Intel Xeon).", "def2-TZVPD single points in PySCF, in four functionals in SMD water, and in ωB97M-V also in C-PCM and a vacuum, 19 runs (25 atoms): 1,038 to 2,111 s each on 8 vCPUs (AMD EPYC, Intel Xeon).", "relaxation of the lowest candidates by B3LYP-D4 in C-PCM water, in PySCF, 2 runs (11 to 12 atoms): 548 to 607 s each on 8 vCPUs (AMD EPYC, Intel Xeon).", "vibrations by B3LYP-D4 in C-PCM water, in PySCF, 4 runs (11 to 14 atoms): 88 to 165 s each on 16 vCPUs (AMD EPYC).", "relaxation of the lowest candidates by B3LYP-D4 in C-PCM water, in PySCF, 4 runs (7 to 14 atoms): 66 to 160 s each on 4 vCPUs (AMD EPYC).", "def2-TZVPD single points in PySCF, in four functionals in SMD water, and in ωB97M-V also in C-PCM and a vacuum, 6 runs (7 to 14 atoms): 109 to 608 s each on 4 vCPUs (AMD EPYC, Intel Xeon).", "search by a learned potential (OrbMol-v2) plus a model of solvation, 2 runs (7 to 8 atoms): 157 to 161 s each on 4 vCPUs (AMD EPYC).", "vibrations by B3LYP-D4 in C-PCM water, in PySCF, 2 runs (7 to 8 atoms): 68 to 79 s each on 4 vCPUs (AMD EPYC)."]}